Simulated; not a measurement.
{"material": "amorphous Al₀.₉Ta₀.₁O₁.₆ on InGaSb₂", "family": "amorphous insulators on silicon, germanium and other cubic channels", "design": {"channel": "InGaSb2", "host": "Al", "guest": "Ta", "share": 0.1, "nitrogen": 0}, "what": "one periodic stack of amorphous Al₀.₉Ta₀.₁O₁.₆ and InGaSb₂(001), with two interfaces", "formula": "Al67Ga24In24Ta7O130Sb40", "method": "A stack is periodic, with two abrupt interfaces on InGaSb₂(001), and has no native oxide, interlayer, hydrogen or fixed charge. Both of the channel's faces end in Ga and In. The insulator has just enough extra anions to take the electrons of the faces' cut bonds. The channel is an unstrained, ordered cell of eight atoms, and not a random alloy. The insulator was melted and quenched between the faces by the learned potential PET-MAD, with every mass set to 25 u, under restraints that keep the channel whole, its back bonds free of anions, the anions apart and the film unpolarised. Then r²SCAN relaxed it for up to about eight steps at one k-point, with the channel's inner planes held, and lined up the two sides by the potentials at their atoms. The insulator's edges are medians over 6 cells of the glass alone, which PET-MAD quenched and r²SCAN relaxed. They are from PBE0 with 1/ε∞ of exact exchange, in one snapshot of PET-MAD's zero-point and 300 K vibrations. The channel's edges are HSE06's at r²SCAN's lattice, with the valence edge raised as spin–orbit coupling raises r²SCAN's. The code is our DFT code, but for the channel's lattice and spin–orbit shift and the glass's ε∞, which are VASP's.", "check_against_measurements": {"summary": "This method failed its check, against internal photoemission from one group on 12 channels and photoemission from seven groups on silicon. Between channels, a change in the insulator's conduction edge over the channel's valence edge was 0.68 eV off (root mean square), where 0.5 was allowed and predicting no change gives 0.70. A change of insulator was 0.69 eV off for electrons, against 0.64, and 0.87 for holes, against 0.92. Without silica, both were about twice as far off as predicting no change. Against internal photoemission, the conduction edges of insulators other than silica lay 0.5 eV too low on silicon, on average, and 0.5 eV too high on germanium. Barriers for holes were 0.7 eV too high on average, and Al₂O₃'s and HfO₂'s on silicon 0.9 to 2.3 eV too high. Nine of the alloy channels weren't compared, SiGe among them. The channel's gap, which the barrier for electrons subtracts, is unchecked, as are the density, the permittivity and the bonds.", "properties": {}}, "caveats": ["The potential feels no long-range field, and it sets where the ions near the interface end up, and so the interface's dipole. Melting eight pairs again in r²SCAN moved their mean barriers by up to 0.7 eV, and the standard errors leave that out.", "A stack has a gap if r²SCAN gives it over 0.3 eV at its one k-point. The others are averaged in, and the mean is unsound if they are the majority.", "By our own rule, a cell is partly crystallised if its cations' strongest Bragg peak is over half a perfect crystal's. Glassy ones have 0.15 to 0.4 of it, and some lie between.", "The hybrid's gaps of these glasses can miss those of real films by about 2 eV either way. Silica's is 9.9 eV against a measured 8.9 (Afanas'ev and Stesmans, 2000)."], "caution": "Some of these results are doubtful; see the notes after them.", "this_stack": {"electron_barrier_ev": 2.782, "hole_barrier_ev": 4.254, "r2scan_gap_at_one_k_point_ev": 0.885}, "mean_of_all_stacks": {"electron_barrier_ev": 3.207, "hole_barrier_ev": 3.828, "percent_with_a_gap": 100.0}, "partly_crystallised": false, "strongest_bragg_peak_of_the_cations": 0.172, "mean_atom_of_the_channel_faces": {"bonds_to_insulator_anions": 2.25, "bonds_to_insulator_cations": 0.188, "bonds_along_the_face": 0.0, "share_with_under_four_bonds": 0.0}, "largest_force_left_ev_angstrom": 0.152, "quench_ps": 13.8, "structure_from_learned_potential": {"lattice_angstrom": [[12.697, 0.0, 0.0], [0.0, 12.697, 0.0], [0.0, 0.0, 33.126]], "sites_fractional": [["Ga", 0.9742, 0.9657, 0.4725], ["In", 0.2747, 0.2434, 0.483], ["Ga", 0.9963, 0.4927, 0.4621], ["In", 0.219, 0.6996, 0.469], ["Ga", 0.482, 0.9963, 0.4661], ["In", 0.7716, 0.2824, 0.4663], ["Ga", 0.5603, 0.541, 0.4894], ["In", 0.7622, 0.7437, 0.4967], ["Sb", 0.1216, 0.3538, 0.4289], ["Sb", 0.378, 0.1308, 0.4221], ["Sb", 0.1125, 0.8626, 0.4277], ["Sb", 0.3956, 0.6146, 0.4313], ["Sb", 0.6057, 0.3883, 0.4311], ["Sb", 0.8842, 0.1202, 0.4298], ["Sb", 0.617, 0.8571, 0.4359], ["Sb", 0.8759, 0.6391, 0.4303], ["Ga", 0.9994, 0.2446, 0.3814], ["In", 0.2433, 0.9948, 0.3821], ["Ga", 0.995, 0.7483, 0.3803], ["In", 0.2502, 0.4949, 0.3844], ["Ga", 0.5004, 0.2564, 0.3812], ["In", 0.7413, 0.9907, 0.3857], ["Ga", 0.4982, 0.749, 0.3837], ["In", 0.7494, 0.5042, 0.3837], ["Sb", 0.1164, 0.125, 0.3354], ["Sb", 0.3836, 0.375, 0.3354], ["Sb", 0.1164, 0.625, 0.3354], ["Sb", 0.3836, 0.875, 0.3354], ["Sb", 0.6164, 0.125, 0.3354], ["Sb", 0.8836, 0.375, 0.3354], ["Sb", 0.6164, 0.625, 0.3354], ["Sb", 0.8836, 0.875, 0.3354], ["Ga", 0.0, 0.0, 0.2875], ["In", 0.25, 0.25, 0.2875], ["Ga", 0.0, 0.5, 0.2875], ["In", 0.25, 0.75, 0.2875], ["Ga", 0.5, 0.0, 0.2875], ["In", 0.75, 0.25, 0.2875], ["Ga", 0.5, 0.5, 0.2875], ["In", 0.75, 0.75, 0.2875], ["Sb", 0.1164, 0.375, 0.2396], ["Sb", 0.3836, 0.125, 0.2396], ["Sb", 0.1164, 0.875, 0.2396], ["Sb", 0.3836, 0.625, 0.2396], ["Sb", 0.6164, 0.375, 0.2396], ["Sb", 0.8836, 0.125, 0.2396], ["Sb", 0.6164, 0.875, 0.2396], ["Sb", 0.8836, 0.625, 0.2396], ["Ga", 0.0, 0.25, 0.1917], ["In", 0.25, 0.0, 0.1917], ["Ga", 0.0, 0.75, 0.1917], ["In", 0.25, 0.5, 0.1917], ["Ga", 0.5, 0.25, 0.1917], ["In", 0.75, 0.0, 0.1917], ["Ga", 0.5, 0.75, 0.1917], ["In", 0.75, 0.5, 0.1917], ["Sb", 0.1164, 0.125, 0.1437], ["Sb", 0.3836, 0.375, 0.1437], ["Sb", 0.1164, 0.625, 0.1437], ["Sb", 0.3836, 0.875, 0.1437], ["Sb", 0.6164, 0.125, 0.1437], ["Sb", 0.8836, 0.375, 0.1437], ["Sb", 0.6164, 0.625, 0.1437], ["Sb", 0.8836, 0.875, 0.1437], ["Ga", 0.0067, 0.9995, 0.095], ["In", 0.2594, 0.2384, 0.0961], ["Ga", 0.0037, 0.4969, 0.0975], ["In", 0.2528, 0.7485, 0.0915], ["Ga", 0.4959, 0.0032, 0.0989], ["In", 0.7543, 0.2482, 0.0938], ["Ga", 0.5058, 0.4977, 0.092], ["In", 0.7452, 0.7516, 0.0986], ["Sb", 0.1352, 0.3769, 0.0509], ["Sb", 0.3973, 0.1228, 0.0466], ["Sb", 0.1248, 0.8861, 0.0467], ["Sb", 0.4056, 0.6303, 0.0409], ["Sb", 0.6282, 0.3687, 0.0399], ["Sb", 0.9115, 0.1478, 0.0476], ["Sb", 0.6061, 0.8747, 0.0545], ["Sb", 0.8743, 0.6166, 0.0561], ["Ga", 0.0127, 0.306, 0.9934], ["In", 0.28, 0.011, 0.99], ["Ga", 0.9722, 0.7687, 0.0168], ["In", 0.2807, 0.4799, 0.0], ["Ga", 0.5433, 0.2076, 0.9968], ["In", 0.7651, 0.0012, 0.0262], ["Ga", 0.5458, 0.7541, 0.9922], ["In", 0.7896, 0.4829, 0.9965], ["O", 0.5627, 0.0971, 0.4927], ["O", 0.2769, 0.3812, 0.5215], ["O", 0.1572, 0.1454, 0.8111], ["O", 0.2318, 0.7947, 0.7372], ["Al", 0.3717, 0.3257, 0.5634], ["O", 0.9878, 0.3077, 0.8047], ["Al", 0.2678, 0.5181, 0.9148], ["O", 0.5325, 0.5338, 0.6586], ["O", 0.0927, 0.1089, 0.6726], ["O", 0.0399, 0.7767, 0.5575], ["Ta", 0.4633, 0.1212, 0.9059], ["O", 0.4664, 0.2508, 0.5938], ["O", 0.172, 0.1728, 0.5346], ["O", 0.528, 0.5157, 0.7456], ["Al", 0.8385, 0.9944, 0.6336], ["Al", 0.9299, 0.9085, 0.7356], ["O", 0.6978, 0.1266, 0.7349], ["O", 0.1958, 0.1172, 0.896], ["O", 0.1496, 0.0966, 0.9811], ["O", 0.0811, 0.4082, 0.5427], ["Ta", 0.7041, 0.455, 0.8866], ["O", 0.5455, 0.1175, 0.6627], ["Al", 0.3805, 0.57, 0.5721], ["Al", 0.5205, 0.7267, 0.5555], ["Al", 0.657, 0.8476, 0.663], ["Al", 0.8634, 0.2738, 0.8291], ["O", 0.3467, 0.9166, 0.7011], ["O", 0.1937, 0.4153, 0.8064], ["O", 0.8594, 0.8568, 0.0008], ["Al", 0.0681, 0.5725, 0.7175], ["O", 0.9534, 0.4392, 0.9797], ["O", 0.6979, 0.5564, 0.5092], ["O", 0.8753, 0.878, 0.4971], ["O", 0.3659, 0.3705, 0.6567], ["Al", 0.5674, 0.2221, 0.6287], ["O", 0.9899, 0.5801, 0.9066], ["Al", 0.6404, 0.0576, 0.6949], ["O", 0.4269, 0.2502, 0.8723], ["Al", 0.9582, 0.1577, 0.5945], ["Al", 0.1399, 0.2901, 0.5626], ["Al", 0.0979, 0.3436, 0.7039], ["O", 0.5445, 0.9591, 0.7057], ["O", 0.3539, 0.688, 0.6759], ["Al", 0.479, 0.4201, 0.6324], ["O", 0.678, 0.2563, 0.5198], ["Ta", 0.6478, 0.4667, 0.6951], ["Al", 0.9097, 0.1789, 0.9201], ["Al", 0.4412, 0.3611, 0.9119], ["Al", 0.4277, 0.0185, 0.6774], ["O", 0.5834, 0.346, 0.6522], ["Al", 0.2913, 0.8529, 0.833], ["Al", 0.8293, 0.088, 0.7647], ["Al", 0.3572, 0.7828, 0.7148], ["Al", 0.8967, 0.7826, 0.6568], ["Ta", 0.3118, 0.4863, 0.8252], ["O", 0.1323, 0.633, 0.6749], ["O", 0.3482, 0.4237, 0.9464], ["O", 0.5687, 0.4109, 0.8985], ["O", 0.0199, 0.2424, 0.9435], ["Al", 0.2732, 0.8993, 0.6169], ["Al", 0.9598, 0.4128, 0.5725], ["Al", 0.0286, 0.5403, 0.9563], ["O", 0.6273, 0.8721, 0.8725], ["O", 0.9152, 0.5483, 0.5483], ["O", 0.6357, 0.0928, 0.9899], ["O", 0.2479, 0.3238, 0.5938], ["O", 0.0209, 0.278, 0.59], ["O", 0.1618, 0.5081, 0.9523], ["Ta", 0.3314, 0.7872, 0.9331], ["O", 0.0817, 0.4457, 0.7409], ["Al", 0.9705, 0.1631, 0.6919], ["O", 0.3757, 0.165, 0.7888], ["O", 0.3121, 0.644, 0.9299], ["O", 0.4786, 0.6136, 0.5275], ["O", 0.6043, 0.0952, 0.9065], ["O", 0.792, 0.2159, 0.7886], ["O", 0.6614, 0.1975, 0.5911], ["O", 0.9513, 0.4642, 0.6208], ["O", 0.4649, 0.755, 0.7447], ["Al", 0.248, 0.4162, 0.6346], ["O", 0.7393, 0.9375, 0.936], ["O", 0.6501, 0.7662, 0.5468], ["Al", 0.2048, 0.9215, 0.7119], ["O", 0.6225, 0.8883, 0.6087], ["Al", 0.5027, 0.9361, 0.5919], ["Al", 0.8524, 0.8777, 0.8117], ["O", 0.7935, 0.1694, 0.9434], ["O", 0.6579, 0.3654, 0.7384], ["O", 0.0046, 0.707, 0.8438], ["O", 0.9022, 0.1191, 0.6421], ["O", 0.2642, 0.8503, 0.9752], ["O", 0.8855, 0.782, 0.71], ["O", 0.461, 0.6649, 0.5987], ["O", 0.3645, 0.4585, 0.8773], ["O", 0.4383, 0.4446, 0.5806], ["Al", 0.9569, 0.6647, 0.7954], ["O", 0.7133, 0.5925, 0.708], ["O", 0.2176, 0.0448, 0.7396], ["O", 0.4417, 0.8447, 0.5569], ["O", 0.0698, 0.8974, 0.7291], ["O", 0.4101, 0.3867, 0.8027], ["O", 0.9006, 0.1864, 0.8668], ["O", 0.7817, 0.7825, 0.838], ["O", 0.1804, 0.9284, 0.6556], ["Al", 0.1741, 0.0528, 0.8522], ["Al", 0.4803, 0.6631, 0.6516], ["O", 0.4728, 0.7992, 0.947], ["O", 0.2449, 0.96, 0.568], ["O", 0.9644, 0.8234, 0.786], ["Al", 0.5128, 0.3821, 0.7619], ["O", 0.4009, 0.9516, 0.6284], ["O", 0.0706, 0.7988, 0.9071], ["O", 0.4606, 0.3026, 0.7257], ["Al", 0.4424, 0.2512, 0.8183], ["O", 0.9992, 0.5291, 0.8163], ["O", 0.2709, 0.9862, 0.822], ["O", 0.0645, 0.966, 0.8494], ["O", 0.2402, 0.7623, 0.6087], ["O", 0.7681, 0.4176, 0.6703], ["O", 0.8731, 0.417, 0.4836], ["O", 0.3383, 0.1322, 0.6831], ["Al", 0.0333, 0.5702, 0.6397], ["O", 0.2254, 0.2815, 0.7053], ["O", 0.951, 0.9148, 0.6516], ["Al", 0.672, 0.2429, 0.7638], ["Al", 0.0781, 0.8262, 0.8567], ["Al", 0.903, 0.4234, 0.6676], ["O", 0.237, 0.7808, 0.5242], ["O", 0.1185, 0.5655, 0.4872], ["O", 0.4804, 0.2437, 0.9455], ["O", 0.1322, 0.4291, 0.6615], ["Al", 0.5692, 0.8515, 0.7416], ["Al", 0.1692, 0.7088, 0.5643], ["Al", 0.0638, 0.9965, 0.6437], ["O", 0.9922, 0.6736, 0.972], ["O", 0.6074, 0.6904, 0.7923], ["Al", 0.765, 0.8666, 0.8856], ["Al", 0.6995, 0.0726, 0.943], ["Ta", 0.5276, 0.9146, 0.8363], ["O", 0.4617, 0.0369, 0.8553], ["O", 0.6859, 0.8094, 0.7191], ["Al", 0.2001, 0.1452, 0.7038], ["O", 0.5134, 0.0535, 0.5671], ["O", 0.2947, 0.5444, 0.6207], ["Al", 0.11, 0.7945, 0.7655], ["O", 0.7675, 0.7858, 0.6379], ["O", 0.9862, 0.0627, 0.9124], ["O", 0.0639, 0.2108, 0.7353], ["O", 0.9648, 0.3054, 0.6841], ["O", 0.7302, 0.9811, 0.6665], ["Al", 0.7387, 0.8228, 0.5853], ["Al", 0.7215, 0.6704, 0.8179], ["O", 0.359, 0.9552, 0.4896], ["O", 0.2824, 0.8484, 0.8852], ["Al", 0.0422, 0.1836, 0.7866], ["O", 0.5853, 0.9288, 0.7856], ["O", 0.8476, 0.9562, 0.8561], ["O", 0.8395, 0.7735, 0.9176], ["O", 0.5448, 0.7705, 0.6667], ["O", 0.946, 0.0902, 0.801], ["O", 0.8226, 0.6568, 0.778], ["O", 0.7859, 0.3647, 0.8549], ["O", 0.8454, 0.7511, 0.5573], ["Al", 0.2445, 0.6568, 0.6454], ["Al", 0.3238, 0.8856, 0.5309], ["Al", 0.9567, 0.6668, 0.5739], ["O", 0.7655, 0.4843, 0.9349], ["Al", 0.9357, 0.8738, 0.5464], ["O", 0.707, 0.5748, 0.855], ["Al", 0.1365, 0.042, 0.5509], ["O", 0.9105, 0.0602, 0.7209], ["Al", 0.4953, 0.6341, 0.772], ["Al", 0.7731, 0.7047, 0.7294], ["O", 0.0344, 0.9773, 0.5245], ["Al", 0.1843, 0.4894, 0.5246], ["O", 0.3739, 0.5986, 0.7977], ["O", 0.2604, 0.5919, 0.5458], ["Al", 0.2696, 0.0882, 0.7861], ["O", 0.569, 0.274, 0.7967], ["O", 0.9476, 0.6824, 0.6284], ["Al", 0.0589, 0.5837, 0.861], ["O", 0.9571, 0.5399, 0.6892], ["Al", 0.1032, 0.1208, 0.9341], ["Al", 0.8093, 0.4832, 0.5244], ["O", 0.8154, 0.9469, 0.7686], ["Ta", 0.5495, 0.1749, 0.54], ["O", 0.4233, 0.2466, 0.5218], ["O", 0.8636, 0.1573, 0.5585], ["Al", 0.9682, 0.72, 0.9215], ["O", 0.4215, 0.8176, 0.8257], ["O", 0.1712, 0.8002, 0.8155], ["O", 0.8224, 0.3759, 0.5608], ["O", 0.8382, 0.934, 0.5842], ["Al", 0.7652, 0.2482, 0.5615], ["Al", 0.9495, 0.0507, 0.8584], ["O", 0.0925, 0.6054, 0.5903], ["O", 0.0583, 0.6636, 0.7572], ["Al", 0.0615, 0.4222, 0.793], ["O", 0.6784, 0.7266, 0.9763], ["Al", 0.363, 0.2712, 0.6944], ["Al", 0.7733, 0.8171, 0.9627], ["O", 0.3903, 0.0368, 0.9404], ["O", 0.0605, 0.0569, 0.5955], ["O", 0.1942, 0.5528, 0.8667]]}, "structure_after_r2scan": {"lattice_angstrom": [[12.697, 0.0, 0.0], [0.0, 12.697, 0.0], [0.0, 0.0, 33.126]], "sites_fractional": [["Ga", 0.9744, 0.9666, 0.4738], ["In", 0.2722, 0.2458, 0.4844], ["Ga", 0.9969, 0.4953, 0.4631], ["In", 0.2189, 0.7031, 0.4707], ["Ga", 0.4806, 0.9963, 0.4667], ["In", 0.7736, 0.2854, 0.4664], ["Ga", 0.5573, 0.5499, 0.4896], ["In", 0.7604, 0.747, 0.4977], ["Sb", 0.1199, 0.3535, 0.43], ["Sb", 0.3804, 0.1357, 0.4236], ["Sb", 0.1128, 0.8638, 0.4286], ["Sb", 0.3971, 0.6198, 0.4329], ["Sb", 0.6067, 0.3905, 0.4322], ["Sb", 0.885, 0.1216, 0.4312], ["Sb", 0.6168, 0.8572, 0.4371], ["Sb", 0.8777, 0.6427, 0.4315], ["Ga", 0.9986, 0.2437, 0.3813], ["In", 0.2454, 0.997, 0.3831], ["Ga", 0.9966, 0.7499, 0.3803], ["In", 0.2514, 0.4947, 0.3855], ["Ga", 0.5037, 0.2588, 0.3811], ["In", 0.7419, 0.9915, 0.3864], ["Ga", 0.5004, 0.7503, 0.3833], ["In", 0.7512, 0.5066, 0.3844], ["Sb", 0.1164, 0.125, 0.3354], ["Sb", 0.3836, 0.375, 0.3354], ["Sb", 0.1164, 0.625, 0.3354], ["Sb", 0.3836, 0.875, 0.3354], ["Sb", 0.6164, 0.125, 0.3354], ["Sb", 0.8836, 0.375, 0.3354], ["Sb", 0.6164, 0.625, 0.3354], ["Sb", 0.8836, 0.875, 0.3354], ["Ga", 0.0, 0.0, 0.2875], ["In", 0.25, 0.25, 0.2875], ["Ga", 0.0, 0.5, 0.2875], ["In", 0.25, 0.75, 0.2875], ["Ga", 0.5, 0.0, 0.2875], ["In", 0.75, 0.25, 0.2875], ["Ga", 0.5, 0.5, 0.2875], ["In", 0.75, 0.75, 0.2875], ["Sb", 0.1164, 0.375, 0.2396], ["Sb", 0.3836, 0.125, 0.2396], ["Sb", 0.1164, 0.875, 0.2396], ["Sb", 0.3836, 0.625, 0.2396], ["Sb", 0.6164, 0.375, 0.2396], ["Sb", 0.8836, 0.125, 0.2396], ["Sb", 0.6164, 0.875, 0.2396], ["Sb", 0.8836, 0.625, 0.2396], ["Ga", 0.0, 0.25, 0.1917], ["In", 0.25, 0.0, 0.1917], ["Ga", 0.0, 0.75, 0.1917], ["In", 0.25, 0.5, 0.1917], ["Ga", 0.5, 0.25, 0.1917], ["In", 0.75, 0.0, 0.1917], ["Ga", 0.5, 0.75, 0.1917], ["In", 0.75, 0.5, 0.1917], ["Sb", 0.1164, 0.125, 0.1437], ["Sb", 0.3836, 0.375, 0.1437], ["Sb", 0.1164, 0.625, 0.1437], ["Sb", 0.3836, 0.875, 0.1437], ["Sb", 0.6164, 0.125, 0.1437], ["Sb", 0.8836, 0.375, 0.1437], ["Sb", 0.6164, 0.625, 0.1437], ["Sb", 0.8836, 0.875, 0.1437], ["Ga", 0.0071, 0.9998, 0.0957], ["In", 0.2593, 0.2387, 0.0965], ["Ga", 0.005, 0.4955, 0.0985], ["In", 0.2508, 0.7509, 0.092], ["Ga", 0.4965, 0.0026, 0.0989], ["In", 0.7531, 0.2494, 0.0934], ["Ga", 0.5049, 0.4989, 0.0916], ["In", 0.7416, 0.7539, 0.0984], ["Sb", 0.1317, 0.375, 0.0513], ["Sb", 0.3925, 0.1185, 0.0474], ["Sb", 0.1204, 0.8847, 0.0461], ["Sb", 0.4021, 0.6334, 0.0403], ["Sb", 0.6252, 0.3702, 0.0395], ["Sb", 0.9121, 0.1474, 0.047], ["Sb", 0.6029, 0.8749, 0.0524], ["Sb", 0.8722, 0.6138, 0.0582], ["Ga", 0.0087, 0.3025, 0.9944], ["In", 0.2709, 0.0055, 0.9925], ["Ga", 0.9678, 0.7631, 0.018], ["In", 0.2758, 0.4805, 0.0017], ["Ga", 0.5376, 0.2056, 0.999], ["In", 0.7655, 0.0003, 0.0261], ["Ga", 0.5361, 0.7548, 0.9893], ["In", 0.7871, 0.4859, 0.9975], ["O", 0.5639, 0.0884, 0.4976], ["O", 0.2791, 0.3841, 0.5222], ["O", 0.1579, 0.1452, 0.8121], ["O", 0.2294, 0.794, 0.7363], ["Al", 0.3712, 0.3316, 0.5647], ["O", 0.988, 0.3082, 0.809], ["Al", 0.2657, 0.5177, 0.9162], ["O", 0.5321, 0.5293, 0.6583], ["O", 0.092, 0.1128, 0.6745], ["O", 0.0383, 0.78, 0.5581], ["Ta", 0.4558, 0.1199, 0.9086], ["O", 0.4655, 0.269, 0.6002], ["O", 0.1721, 0.1755, 0.5364], ["O", 0.5263, 0.5178, 0.7486], ["Al", 0.8377, 0.9961, 0.6353], ["Al", 0.9282, 0.9085, 0.7373], ["O", 0.697, 0.1268, 0.7373], ["O", 0.2007, 0.1174, 0.8963], ["O", 0.1521, 0.1053, 0.9814], ["O", 0.0822, 0.4111, 0.5436], ["Ta", 0.7007, 0.4552, 0.8879], ["O", 0.5472, 0.1155, 0.6644], ["Al", 0.3796, 0.5753, 0.5736], ["Al", 0.5192, 0.7323, 0.5574], ["Al", 0.6553, 0.8477, 0.6651], ["Al", 0.8626, 0.2726, 0.8321], ["O", 0.3468, 0.9186, 0.7031], ["O", 0.1923, 0.4168, 0.807], ["O", 0.8541, 0.8497, 0.0027], ["Al", 0.0669, 0.5712, 0.7181], ["O", 0.9495, 0.436, 0.981], ["O", 0.6964, 0.5625, 0.5096], ["O", 0.8741, 0.8808, 0.4982], ["O", 0.3644, 0.3751, 0.6593], ["Al", 0.5685, 0.2207, 0.6307], ["O", 0.9872, 0.5779, 0.9074], ["Al", 0.6412, 0.0566, 0.6973], ["O", 0.4242, 0.2498, 0.8742], ["Al", 0.9574, 0.1609, 0.5963], ["Al", 0.1389, 0.2931, 0.5643], ["Al", 0.0964, 0.3418, 0.7064], ["O", 0.5456, 0.957, 0.707], ["O", 0.3541, 0.6875, 0.6775], ["Al", 0.48, 0.409, 0.6315], ["O", 0.6791, 0.2566, 0.52], ["Ta", 0.6472, 0.4656, 0.6954], ["Al", 0.9088, 0.1743, 0.9219], ["Al", 0.4381, 0.36, 0.9138], ["Al", 0.4292, 0.0181, 0.6788], ["O", 0.5853, 0.3426, 0.656], ["Al", 0.2897, 0.8529, 0.8316], ["Al", 0.8302, 0.0884, 0.767], ["Al", 0.3567, 0.7839, 0.7156], ["Al", 0.8951, 0.7852, 0.6581], ["Ta", 0.3095, 0.4868, 0.8269], ["O", 0.1304, 0.6344, 0.6755], ["O", 0.3484, 0.4272, 0.9487], ["O", 0.5663, 0.4085, 0.9005], ["O", 0.0184, 0.2431, 0.9437], ["Al", 0.2717, 0.9021, 0.6183], ["Al", 0.9598, 0.4173, 0.5727], ["Al", 0.0246, 0.5367, 0.9572], ["O", 0.6304, 0.8773, 0.8739], ["O", 0.9145, 0.552, 0.5486], ["O", 0.6313, 0.093, 0.992], ["O", 0.2473, 0.3284, 0.595], ["O", 0.0194, 0.2814, 0.591], ["O", 0.1591, 0.507, 0.9534], ["Ta", 0.3236, 0.7898, 0.9297], ["O", 0.0759, 0.4454, 0.7426], ["Al", 0.9695, 0.1658, 0.6945], ["O", 0.376, 0.1676, 0.7902], ["O", 0.3074, 0.6472, 0.9292], ["O", 0.478, 0.6203, 0.5292], ["O", 0.5973, 0.0969, 0.9098], ["O", 0.792, 0.2162, 0.7909], ["O", 0.6606, 0.2036, 0.5919], ["O", 0.9535, 0.4669, 0.6213], ["O", 0.4606, 0.7573, 0.7478], ["Al", 0.2477, 0.4202, 0.6365], ["O", 0.7361, 0.9357, 0.9385], ["O", 0.6485, 0.7725, 0.5484], ["Al", 0.2035, 0.9221, 0.713], ["O", 0.6195, 0.8911, 0.6112], ["Al", 0.5015, 0.942, 0.5938], ["Al", 0.8548, 0.8757, 0.8138], ["O", 0.794, 0.1615, 0.9462], ["O", 0.658, 0.3666, 0.7401], ["O", 0.0143, 0.7096, 0.8453], ["O", 0.9028, 0.1199, 0.6438], ["O", 0.2625, 0.8433, 0.9742], ["O", 0.8842, 0.7834, 0.7111], ["O", 0.459, 0.6705, 0.6004], ["O", 0.36, 0.4549, 0.8792], ["O", 0.4367, 0.4507, 0.5811], ["Al", 0.9588, 0.6677, 0.7971], ["O", 0.7119, 0.5921, 0.7096], ["O", 0.2172, 0.047, 0.7398], ["O", 0.4417, 0.8518, 0.5582], ["O", 0.0684, 0.8992, 0.7304], ["O", 0.4104, 0.3879, 0.8055], ["O", 0.8965, 0.1817, 0.8689], ["O", 0.7829, 0.7804, 0.84], ["O", 0.1799, 0.9339, 0.6571], ["Al", 0.1778, 0.0515, 0.8527], ["Al", 0.4805, 0.6601, 0.653], ["O", 0.4659, 0.8008, 0.9428], ["O", 0.2439, 0.9627, 0.5696], ["O", 0.9625, 0.8209, 0.7863], ["Al", 0.513, 0.3846, 0.7641], ["O", 0.3993, 0.9525, 0.6304], ["O", 0.0617, 0.7994, 0.9119], ["O", 0.4584, 0.3059, 0.7283], ["Al", 0.4425, 0.2525, 0.8204], ["O", 0.9968, 0.5307, 0.8179], ["O", 0.2752, 0.9871, 0.8213], ["O", 0.0694, 0.9639, 0.8515], ["O", 0.2383, 0.7655, 0.6106], ["O", 0.7686, 0.4203, 0.6705], ["O", 0.8717, 0.4202, 0.4841], ["O", 0.3421, 0.1344, 0.6835], ["Al", 0.0302, 0.5762, 0.6403], ["O", 0.2248, 0.2781, 0.7088], ["O", 0.9505, 0.9167, 0.6527], ["Al", 0.6724, 0.2442, 0.7657], ["Al", 0.0965, 0.8254, 0.8628], ["Al", 0.904, 0.4254, 0.6679], ["O", 0.236, 0.784, 0.5259], ["O", 0.12, 0.5675, 0.4877], ["O", 0.4709, 0.2418, 0.9479], ["O", 0.1349, 0.4277, 0.6651], ["Al", 0.5686, 0.8495, 0.7437], ["Al", 0.1676, 0.7122, 0.5657], ["Al", 0.0617, 0.0006, 0.6454], ["O", 0.9852, 0.6675, 0.9735], ["O", 0.6057, 0.6946, 0.7941], ["Al", 0.7663, 0.8652, 0.8873], ["Al", 0.6944, 0.0705, 0.945], ["Ta", 0.5261, 0.9144, 0.8392], ["O", 0.4605, 0.037, 0.8573], ["O", 0.6861, 0.8093, 0.7215], ["Al", 0.2066, 0.1429, 0.7021], ["O", 0.5094, 0.0665, 0.5743], ["O", 0.2916, 0.548, 0.6217], ["Al", 0.1083, 0.7939, 0.7655], ["O", 0.7659, 0.7882, 0.6392], ["O", 0.9908, 0.0624, 0.9136], ["O", 0.0545, 0.2171, 0.738], ["O", 0.9637, 0.3069, 0.6842], ["O", 0.7311, 0.9813, 0.6688], ["Al", 0.7367, 0.8265, 0.5869], ["Al", 0.7208, 0.6701, 0.819], ["O", 0.3576, 0.9563, 0.4904], ["O", 0.2494, 0.8464, 0.8825], ["Al", 0.0414, 0.1853, 0.7889], ["O", 0.5762, 0.929, 0.7875], ["O", 0.8506, 0.9535, 0.8585], ["O", 0.8335, 0.7695, 0.9195], ["O", 0.5468, 0.7656, 0.6695], ["O", 0.9475, 0.0901, 0.8034], ["O", 0.8227, 0.6565, 0.7795], ["O", 0.7848, 0.3633, 0.8578], ["O", 0.8436, 0.7546, 0.5584], ["Al", 0.2439, 0.6593, 0.6469], ["Al", 0.3227, 0.8889, 0.5323], ["Al", 0.9553, 0.6705, 0.5744], ["O", 0.7622, 0.488, 0.9359], ["Al", 0.9335, 0.8767, 0.5476], ["O", 0.7013, 0.5734, 0.8553], ["Al", 0.1353, 0.0446, 0.5525], ["O", 0.9097, 0.0613, 0.7229], ["Al", 0.4935, 0.636, 0.7743], ["Al", 0.7734, 0.7038, 0.7307], ["O", 0.0332, 0.98, 0.5261], ["Al", 0.1856, 0.492, 0.5252], ["O", 0.3735, 0.6002, 0.8008], ["O", 0.2596, 0.5951, 0.547], ["Al", 0.27, 0.0912, 0.786], ["O", 0.5693, 0.2761, 0.7987], ["O", 0.9447, 0.6863, 0.6289], ["Al", 0.0577, 0.584, 0.8622], ["O", 0.9555, 0.5428, 0.6895], ["Al", 0.1062, 0.1249, 0.934], ["Al", 0.8078, 0.488, 0.5246], ["O", 0.8158, 0.948, 0.7715], ["Ta", 0.5514, 0.1761, 0.5411], ["O", 0.4242, 0.2466, 0.5255], ["O", 0.862, 0.1599, 0.5606], ["Al", 0.9619, 0.7162, 0.9232], ["O", 0.4196, 0.8134, 0.8355], ["O", 0.172, 0.8009, 0.8137], ["O", 0.8216, 0.3802, 0.5612], ["O", 0.8361, 0.9373, 0.5858], ["Al", 0.765, 0.2521, 0.5621], ["Al", 0.9528, 0.0477, 0.86], ["O", 0.0899, 0.6097, 0.591], ["O", 0.0577, 0.6625, 0.7577], ["Al", 0.0588, 0.4231, 0.7947], ["O", 0.6692, 0.7231, 0.9756], ["Al", 0.3623, 0.2753, 0.6963], ["Al", 0.767, 0.8134, 0.9643], ["O", 0.3841, 0.0301, 0.9419], ["O", 0.0603, 0.0608, 0.5972], ["O", 0.1921, 0.5509, 0.8684]]}, "definitions": "The barrier for holes is the channel's valence edge less the insulator's, and that for electrons is the insulator's conduction edge less the channel's. By our own rule, the glass's valence edge passes over one filled level for every 20 anions, which in oxides usually puts it 0.2 to 0.7 eV under the highest, and with nitrogen can put it further. Its conduction edge passes over up to as many empty levels that are spread over fewer than ten atoms.", "notes_on_the_results": {"caveats": ["The channel has next to no gap in this calculation, and any that the real one has would lower the barrier for electrons."]}, "run_times": ["r²SCAN and HSE06 on the channel's crystal in our DFT code (8 atoms): 296 s on 16 vCPUs (Intel Xeon).", "melt, quench and vibrations of the glass with PET-MAD, 6 runs (120 atoms): 1,662 to 2,682 s each on 4 vCPUs (AMD EPYC).", "r²SCAN relaxation of the glass in our DFT code, 6 runs (120 atoms): 97 to 299 s each on 16 vCPUs (AMD EPYC, Intel Xeon).", "levels of the glass in our DFT code, once with HSE06 and twice with dielectric-dependent PBE0, 6 runs (120 atoms): 149 to 371 s each on 16 vCPUs (AMD EPYC, Intel Xeon).", "melt and quench of the insulator on the channel with PET-MAD, 10 runs (292 atoms): 1,198 to 2,751 s each on 16 vCPUs (AMD EPYC).", "r²SCAN relaxation of the stack in our DFT code, 10 runs (292 atoms): 301 to 688 s each on 16 vCPUs (AMD EPYC, Intel Xeon)."]}